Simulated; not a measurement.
{"formula": "Mg2Si", "space_group": "Fm-3m", "property": "the optical frequencies, with the atoms that move in each", "method": {"name": "lattice dynamics at Γ, starting from the crystal as relaxed in PBE0", "program": "our DFT code", "run_in": "PBE0", "as_run": ["Our DFT code calculated the vibrations at Γ by perturbation theory in PBE0, for the relaxed crystal."], "in_general": "The harmonic frequencies at the zone centre of the primitive cell are calculated in the ground state's own method and magnetic order, for a metal or an insulator. They leave out the longitudinal shift, anharmonicity and the rest of the zone, so they can't show that a crystal is stable. Against 15 or more crystals' measurements, r²SCAN's and HSE06's highest frequency was typically 2 or 3% off, more if soft. Our DFT code gives the force constants, or VASP the forces on displaced atoms, from which our own scripts take them. The scripts impose the crystal's symmetry and the acoustic sum rule, and find the modes."}, "notes": ["Our DFT code calculated the vibrations at Γ by perturbation theory in PBE0, for the relaxed crystal."], "values": {"lowest_optical_vibration_at_Γ_in_cm⁻¹": 265, "highest_vibration_at_Γ_without_the_longitudinal_shift_in_cm⁻¹": 283}, "structure": {"cell": {"a": 6.331}, "sites": [["Mg", "8c", 0.25, 0.25, 0.25], ["Si", "4a", 0, 0, 0]], "relaxed_in": "PBE0", "starting_structure": "a measured one from the Crystallography Open Database"}, "notes_on_the_results": {"notes": ["Optical vibrations at Γ in cm⁻¹, each with the element that has the largest share of its kinetic energy: 265 (×3, 100% Mg), 283 (×3, 63% Si). In a polar crystal these are the transverse frequencies.", "Each element's frequency in cm⁻¹, if one of its atoms moved in every primitive cell, all in step, with the other atoms held, as a root mean square over sites and directions: Mg 223 and Si 226. The root mean square of all the frequencies at Γ, with the three acoustic ones as zero, is 224 cm⁻¹."]}, "run_times": {"this_calculation": ["Our DFT code, PBE0 DFPT Γ-point phonons with their ground state (3 atoms, 6×6×6 k-mesh): 28 s on 16 vCPUs (Intel Xeon)."]}}